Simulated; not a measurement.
{"material": "amorphous B₆₇N₃₃ at 2.157 g/cm³", "family": "covalent amorphous films", "design": {"base": "B", "second": "N", "second_percent": 33, "third": null, "third_percent": 0, "fourth": null, "fourth_percent": 0, "packing": 68}, "nominal_atomic_percent": {"B": 67.0, "N": 33.0}, "method": "One cell of this glass, which learned potentials quenched from the melt and DFT then relaxed. One cell's values scatter about the glass's. Springs hindered gas molecules from forming while it was hot, and where there is Si they also hinder any O from bonding to C or H. The density is an input. So fast a quench leaves far more dangling bonds than a real film has, and the composition may really crystallise or unmix. VASP then calculated the cells in r²SCAN+rVV10 at one k-point, without spin. A cell counts as relaxed if no force is over 0.15 eV/Å. A learned potential proposes how the ions follow a strain or a field, and directions in which it slides are pinned. That can leave one cell's modulus a fifth too high. The moduli are Voigt's averages, an upper bound. Neighbours are counted within 0.4 Å of the sum of their covalent radii but not across four-membered rings, and their means are over the atoms other than hydrogen. The mean bond length averages each kind of bond's median, and leaves out bonds to hydrogen. The formation energy is from the elements' crystals and molecules, whose runs had their own cutoff and k-meshes, with no correction. The electrons' responses are plain r²SCAN's. The spectrum is of independent electrons on a finer mesh, with the empty bands raised by HSE06's shift. The index is at 633 nm, from ε∞ in a finite field, with that spectrum's dispersion. A defect's absorption can pull a cell's index below √ε∞.", "check_against_measurements": {"summary": "Against measurements on deposited films, at their measured densities, this method's mean error, and its root-mean-square error in a change, were: Young's modulus 15% high and 31% (9 cases, and 4 with no value); index 31% high and 76% (10 cases, and 7 with no value); dielectric constant κ 4% low and 23% (13 cases, and 1 with no value). Over amorphous materials of all sorts, they were 1% high and 2% for 50 bond lengths, and 1% high and 13% for 53 coordination numbers. The index did no better than predicting no change. No formation energy or thermal conductivity was compared.", "properties": {"Young's modulus": {"bar": "missed, with an error in a change of 31%, against a bar of 22% and 143% for predicting no change", "least_change_taken_as_resolved": "37%"}, "dielectric constant κ": {"bar": "missed, with an error in a change of 23%, against a bar of 15% and 40% for predicting no change", "least_change_taken_as_resolved": "27%"}, "mean bond length": {"bar": "missed, with an error in a change of 2.7% among films, against a bar of 2% and 22% for predicting no change", "least_change_taken_as_resolved": "4%"}, "mean coordination number": {"bar": "missed, with an error in a change of 13% (15% among films), against a bar of 10% and 69% for predicting no change", "least_change_taken_as_resolved": "17%"}}, "failed": {"refractive index": "an error in a change of 76%, against a bar of 3.5% and 18% for predicting no change"}}, "atoms_in_the_cell": {"B": 67, "N": 33}, "density_g_per_cm3": 2.157, "youngs_modulus_gpa": 231.911, "mean_coordination": 3.76, "mean_bond_length_angstrom": 1.607, "formation_energy_ev_per_atom": -0.474, "pressure_gpa": -3.764, "bulk_modulus_gpa": 152.812, "shear_modulus_gpa": 92.983, "hse06_gap_between_levels_at_gamma_ev": 1.188, "failures": ["It gave no response to a field. Its ε∞ was very uneven or far too large, as a level in the gap can make it, and is left out."], "structure_from_the_learned_potential": {"cubic_cell_side_angstrom": 9.703, "positions_angstrom": {"B": [[0.411, 3.495, 2.057], [2.352, 6.798, 6.813], [8.147, 8.578, 9.48], [2.159, 3.83, 1.697], [1.804, 2.704, 3.156], [5.077, 4.565, 4.919], [0.251, 2.215, 9.236], [6.972, 7.29, 1.799], [9.556, 0.188, 7.794], [7.686, 5.861, 1.838], [3.51, 4.978, 0.792], [4.939, 3.32, 7.88], [4.197, 0.938, 7.28], [4.31, 1.455, 2.064], [6.057, 5.916, 1.007], [2.872, 5.545, 2.327], [6.329, 9.593, 1.734], [1.553, 7.767, 1.82], [0.337, 5.359, 7.107], [3.916, 4.761, 3.587], [4.667, 5.571, 8.518], [6.422, 5.954, 8.952], [4.052, 3.282, 5.639], [0.422, 8.891, 2.413], [1.523, 1.548, 7.015], [3.372, 3.268, 0.609], [2.426, 4.462, 5.914], [0.366, 1.738, 2.959], [6.431, 6.984, 5.04], [7.755, 1.364, 8.509], [5.758, 4.778, 7.697], [8.21, 6.102, 8.792], [0.346, 3.291, 5.728], [1.835, 4.415, 3.382], [8.241, 0.125, 3.457], [7.488, 5.037, 0.39], [6.181, 1.455, 3.715], [4.433, 3.145, 4.009], [7.815, 8.912, 6.079], [3.498, 7.409, 9.698], [8.123, 2.416, 4.673], [4.621, 0.005, 0.025], [2.829, 3.426, 4.418], [8.022, 3.487, 0.356], [1.7, 9.243, 9.679], [4.448, 8.252, 6.363], [7.275, 4.638, 3.046], [2.301, 9.149, 7.362], [2.702, 2.1, 1.742], [6.501, 0.005, 6.812], [5.941, 7.485, 0.101], [6.191, 2.097, 6.307], [4.7, 5.412, 2.119], [0.911, 5.83, 3.483], [8.536, 4.325, 1.912], [6.624, 5.355, 4.473], [9.623, 0.927, 5.411], [4.265, 5.958, 5.474], [8.729, 7.458, 4.195], [4.237, 2.482, 9.136], [8.42, 4.923, 4.436], [5.615, 4.532, 3.286], [7.296, 5.106, 7.381], [1.45, 0.944, 0.958], [1.399, 2.752, 0.634], [0.435, 7.56, 8.266], [6.255, 6.3, 2.945]], "N": [[5.072, 7.172, 5.612], [1.063, 4.316, 6.431], [6.77, 2.061, 4.953], [3.599, 5.97, 9.327], [1.798, 6.6, 2.608], [6.892, 1.408, 7.39], [8.431, 2.381, 9.374], [2.294, 8.045, 0.588], [7.645, 7.791, 5.185], [2.712, 0.765, 7.008], [4.669, 8.223, 9.518], [8.959, 1.306, 4.075], [0.516, 1.541, 8.03], [5.059, 0.418, 1.354], [9.054, 8.606, 3.362], [4.947, 1.956, 3.268], [2.978, 5.779, 6.06], [4.329, 1.056, 8.82], [6.927, 0.406, 2.973], [9.152, 9.611, 6.28], [5.089, 9.5, 6.726], [8.636, 5.296, 7.565], [0.86, 1.951, 5.777], [8.845, 3.625, 5.015], [3.065, 8.049, 6.89], [4.757, 2.37, 6.642], [1.047, 6.574, 7.433], [8.368, 0.04, 8.748], [1.089, 8.915, 8.273], [9.341, 6.128, 4.163], [8.916, 7.385, 9.018], [7.031, 8.493, 0.853], [0.583, 0.595, 2.085]]}}, "structure_relaxed_by_dft": {"cubic_cell_side_angstrom": 9.703, "positions_angstrom": {"B": [[0.44, 3.962, 1.725], [2.369, 6.82, 6.818], [8.138, 8.547, 9.533], [1.864, 4.525, 1.083], [1.25, 2.746, 2.71], [4.979, 4.631, 4.685], [0.25, 2.155, 9.361], [6.826, 7.268, 1.89], [9.584, 0.186, 7.909], [7.595, 5.854, 1.87], [3.315, 5.076, 0.569], [5.029, 3.475, 7.91], [4.232, 0.999, 7.351], [4.289, 1.365, 2.211], [5.973, 5.916, 1.039], [2.816, 5.471, 2.274], [6.334, 9.583, 1.819], [1.652, 7.685, 1.92], [0.297, 5.443, 6.985], [4.06, 4.601, 3.24], [4.759, 5.509, 8.386], [6.443, 5.998, 9.018], [3.881, 3.309, 5.753], [0.435, 8.727, 2.486], [1.563, 1.577, 7.12], [3.132, 3.315, 0.513], [2.544, 4.422, 6.192], [0.35, 1.45, 3.133], [6.434, 7.082, 5.047], [7.766, 1.372, 8.586], [5.964, 4.831, 7.603], [8.076, 6.252, 8.492], [0.452, 3.258, 5.74], [1.451, 4.373, 3.068], [8.231, 0.009, 3.567], [7.264, 4.935, 0.438], [6.183, 1.407, 3.837], [4.209, 3.018, 4.102], [7.862, 8.922, 6.213], [3.545, 7.406, 9.61], [8.185, 2.346, 4.738], [4.649, 0.079, 0.067], [2.743, 3.321, 3.327], [7.964, 3.463, 0.431], [1.713, 9.147, 0.053], [4.466, 8.29, 6.396], [7.314, 4.678, 3.11], [2.339, 9.159, 7.431], [2.737, 2.09, 1.773], [6.527, 0.039, 6.91], [5.918, 7.551, 0.124], [6.211, 2.154, 6.377], [4.624, 5.036, 1.706], [0.934, 5.835, 3.578], [8.522, 4.506, 1.708], [6.702, 5.24, 4.728], [0.006, 0.864, 5.52], [4.311, 5.949, 5.507], [8.77, 7.424, 4.328], [4.192, 2.624, 9.134], [8.473, 4.858, 4.545], [5.699, 4.429, 3.105], [7.301, 5.157, 6.579], [1.551, 0.801, 1.103], [1.41, 2.709, 0.845], [0.453, 7.553, 8.282], [6.711, 6.415, 3.283]], "N": [[5.084, 7.211, 5.609], [1.091, 4.318, 6.469], [6.82, 2.059, 5.024], [3.66, 6.02, 9.128], [1.955, 6.614, 2.807], [6.921, 1.437, 7.453], [8.45, 2.361, 9.478], [2.347, 7.964, 0.632], [7.669, 7.838, 5.284], [2.745, 0.779, 7.146], [4.694, 8.291, 9.489], [8.985, 1.164, 4.177], [0.542, 1.546, 8.132], [5.07, 0.408, 1.437], [9.059, 8.501, 3.417], [4.898, 1.838, 3.444], [3.007, 5.783, 6.092], [4.395, 1.171, 8.892], [6.938, 0.369, 3.061], [9.204, 9.589, 6.403], [5.115, 9.546, 6.767], [8.531, 5.474, 7.286], [0.958, 1.907, 5.82], [8.936, 3.539, 5.017], [3.09, 8.07, 6.908], [4.781, 2.454, 6.693], [1.043, 6.61, 7.398], [8.369, 0.031, 8.842], [1.117, 8.899, 8.347], [9.374, 6.097, 4.305], [8.898, 7.359, 8.987], [7.008, 8.465, 0.934], [0.608, 0.426, 2.176]]}}, "run_times": ["melt and quenches on learned NEPs in LAMMPS, and an anneal on PET-MAD-S 1.6, 6 runs (100 atoms): 5,271 to 5,861 s each on 4 vCPUs (AMD EPYC).", "r²SCAN+rVV10 relaxation in VASP, 5 runs (100 atoms): 423 to 966 s each on 16 vCPUs (AMD EPYC).", "r²SCAN response to a field in VASP, 4 runs (100 atoms): 633 to 1,695 s each on 16 vCPUs (AMD EPYC, Intel Xeon).", "r²SCAN response to a field in VASP (again, by damped steps, as the Born charges had missed their sum rule), with no result: 4,628 s on 16 vCPUs (AMD EPYC).", "r²SCAN+rVV10 force constants in VASP, 4 runs (100 atoms): 361 to 597 s each on 16 vCPUs (AMD EPYC, Intel Xeon).", "r²SCAN+rVV10 elastic constants in VASP, 5 runs (100 atoms): 625 to 1,078 s each on 16 vCPUs (AMD EPYC, Intel Xeon).", "HSE06 levels in VASP, 4 runs (100 atoms): 50 to 71 s each on 16 vCPUs (AMD EPYC).", "r²SCAN optical spectrum in VASP, 4 runs (100 atoms): 267 to 278 s each on 16 vCPUs (AMD EPYC).", "r²SCAN response to a field in VASP (again, by damped steps, as the Born charges had missed their sum rule) (100 atoms): 2,973 s on 16 vCPUs (AMD EPYC)."]}